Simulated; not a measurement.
{"formula": "ZrRh4Zn2Sn", "space_group": "P4/mmm", "property": "orbital make-up of the electronic states", "method": {"name": "r²SCAN, with Löwdin's projections of the states", "program": "our DFT code", "known_error": "In our tests on 61 crystals, our DFT code and VASP agreed within 0.05 eV on a centre and 1 point on a share nine times in ten, but another choice of orbitals often changes a share by 10 to 60% of itself, and typically moves a centre by 0.1 eV, or by 0.3 for an early metal's d and 0.7 for a metal's p."}, "notes": ["Our DFT code projects the states on free atoms' orbitals, made orthogonal by Löwdin's method, and our own script averages over energy, so counts and shares are approximate.", "A shell's centre is the mean energy of the middle 80% of its filled states, over all its element's atoms, and its marks are the means around their 10% and 90% points. Its count includes its share of the bonds, so a formally empty shell has one too.", "In our tests against measurement (in arXiv:1505.05245 and arXiv:2007.11150), r²SCAN put the d states of Zn and Cd 1.6 to 3.2 eV too high.", "Energies are from the Fermi level, and states are counted down to −12 eV, or −17 for Zr 4d, Zn 3d, Sn 5s and Sn 5p. A shell may have gaps between its marks, so its centre is a mean and needn't be a level. Weight in a distant band can pull a mark far out, and the centre too.", "Densities of states are of both spins, and are converged to about 5%, except beside narrow peaks and in dips. Those at the Fermi level are averaged over about 0.1 eV, so beside a steep edge they take in its tail.", "The rest of the states lies in shells that aren't named, such as most elements' outer s, or in no orbital, as between the atoms. Most metals' empty p shells aren't projected on, so their neighbours' counts and shares take in part of that weight.", "These states are calculated without spin–orbit coupling, which would split Sn 5p."], "values": {"filled_shells": {"Zr 4d": {"electrons_per_atom": 3.0, "centre_eV": -3.35, "lower_mark_eV": -5.8, "upper_mark_eV": -1.3}, "Rh 4d": {"electrons_per_atom": 8.6, "centre_eV": -2.9, "lower_mark_eV": -5.0, "upper_mark_eV": -1.5}, "Zn 3d": {"electrons_per_atom": 10.0, "centre_eV": -7.51, "lower_mark_eV": -7.7, "upper_mark_eV": -6.9}, "Sn 5s": {"electrons_per_atom": 1.3, "centre_eV": -9.02, "lower_mark_eV": -10.4, "upper_mark_eV": -4.6}, "Sn 5p": {"electrons_per_atom": 2.9, "centre_eV": -4.53, "lower_mark_eV": -7.3, "upper_mark_eV": -1.4}}, "states_at_the_fermi_level_per_eV_per_atom": 0.19, "mean_states_per_eV_per_atom_in_ranges_from_the_fermi_level": {"−1.5 to 0 eV": 0.37, "−0.3 to 0 eV": 0.19, "0 to 0.3 eV": 0.26, "0 to 1.5 eV": 0.49}, "shares_at_the_fermi_level_percent": {"Rh 4d": 53, "Sn 5p": 12, "Zr 4d": 11, "Sn 5s": 2, "Zn 3d": 1, "the rest": 21}, "states_at_the_fermi_level_per_eV_per_atom_of_its_element": {"Zr 4d": 0.16, "Rh 4d": 0.2, "Zn 3d": 0.004, "Sn 5s": 0.034, "Sn 5p": 0.18}}, "structure": {"cell": {"a": 4.308, "c": 6.513}, "sites": [["Zr", "1a", 0, 0, 0], ["Rh", "4i", 0, 0.5, 0.2553], ["Zn", "1b", 0, 0, 0.5], ["Zn", "1c", 0.5, 0.5, 0], ["Sn", "1d", 0.5, 0.5, 0.5]], "relaxed_in": "r²SCAN", "starting_structure": "a calculated one from the Open Quantum Materials Database"}, "ground_state": {"method": "r²SCAN", "program": "our DFT code", "energy_above_hull_meV_per_atom": 0, "magnetic_order": "none"}, "notes_on_the_results": {"notes": ["Within 1.5 eV of the Fermi level the density of states, per eV and atom and averaged over about 0.1 eV, is highest (1.09) at the lower end of that range. Within 1.5 eV of the Fermi level it is lowest (0.18) at −0.35 eV."]}, "run_times": {"this_property": ["Our DFT code, r²SCAN single point with density of states (8 atoms, 384 k-points, 2,250-point k-mesh for the density of states): 64 s on 4 vCPUs (AMD EPYC)."]}}